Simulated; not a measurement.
{"material": "I4/mcm Ta₂Ni(101) on Fm-3m TiN(100)", "family": "joints between two conductors", "design": {"substrate": "TiN", "film": "Ta2Ni", "fit": 1}, "method": "One abrupt interface between two stoichiometric slabs in vacuum, at 0 K, with the film strained to the substrate. Indices are on the axes of each space group's standard setting. Each crystal was relaxed beforehand in r²SCAN+rVV10 in VASP. The learned potential PET-MAD ranked its faces and endings, and with D3 chose the arrangement, and but for magnetic metals and some other magnets set the film's thinning and inner displacements and each slab's far face, which DFT holds as they are. r²SCAN+rVV10 in our DFT code (PAW, 480 eV, dipole correction) relaxed up to 6 Å on each side of the interface, and the same atoms of each slab alone, for up to three pairs of endings. The values are those of the pair with the highest work of separation less the cost of its two cuts, which is the potential's less what the bare slabs gain in DFT.", "check_against_measurements": {"summary": "The works were compared with published values for 30 pairs. The 6 pairs of solid elements, whose values rest on estimated surface energies, were 0.27 J/m² off (root mean square), but the 24 of a metal on a carbide, nitride or boride, mostly measured as liquid drops and then raised by 28% (the median by which the solid metals' calculated surface energies exceed their liquids' measured surface tensions), were 1.3 J/m² too high on average, and their differences hardly beat predicting none (1.15 against 1.26 J/m²). The work functions of 41 faces, nearly all of elements, were 0.31 eV off, and 0.11 eV too low on average. Works between other compounds, and the distance, are unchecked. About a fifth of the library was added after this comparison: most of its magnets, ordered alloys and semimetals, every crystal of over 24 atoms, and those with Pr, Nd or a noble gas.", "properties": {"work of separation": {"bar": "missed, with an error in a change of 1.18 J/m², against a bar of 0.45 and 1.44 for predicting no change", "least_change_taken_as_resolved": "1.45 J/m²"}, "contact potential": {"bar": "missed, with an error in a change of 0.41 eV, against a bar of 0.30 and 0.82 for predicting no change", "least_change_taken_as_resolved": "0.45 eV"}}}, "warnings": ["Nothing tests how far the two crystals would react in time, or whether this interface could be grown. Other faces, endings or oxygen contents can give very different values."], "substrate": {"formula": "TiN", "space_group": "Fm-3m", "lattice_lengths_A": [4.233, 4.233, 4.233], "face": "(100)", "cells_in_the_ending": 1, "outer_planes_before_relaxing": "TiN, TiN at 2.1 Å", "on_the_relaxed_bare_face": "each element's outermost atom lies at a depth of 0.0 Å for N and 0.2 Å for Ti", "bare_work_function_eV": 2.84}, "film": {"formula": "Ta2Ni", "space_group": "I4/mcm", "lattice_lengths_A": [6.167, 6.167, 4.831], "face": "(101)", "cells_in_the_ending": 1, "outer_planes_before_relaxing": "Ta, Ni at 0.3 Å, Ta at 0.7 Å, Ta at 1.9 Å", "on_the_relaxed_bare_face": "each element's outermost atom lies at a depth of 0.0 Å for Ta and 0.1 Å for Ni", "note": "The lattice lengths are the unstrained crystal's, and the bare levels the strained film's.", "bare_work_function_eV": 4.44}, "fit": "3 cells of Ta₂Ni(101) on 8 of TiN(100), with [010] along [011], in 71.7 Å² and 159 atoms; the film is strained by +1.9% and −2.9% in the plane and +0.7% along its normal", "values": {"work_of_separation_J_per_m2": 3.32, "shortest_distance_across_A": 1.96, "contact_potential_eV": 1.6}, "standard_errors": {}, "definitions": {"work_of_separation_J_per_m2": "The energy to part the interface into two relaxed slabs, with the film still strained.", "shortest_distance_across_A": "The shortest distance between an atom of the substrate and one of the film.", "contact_potential_eV": "The film's work function less the substrate's, on the bare faces that join."}, "search": ["the learned potential PET-MAD, with D3's dispersion, relaxed 30 placings of 3 pairs of endings, and has a work of separation of 3.52 J/m² for this one", "TiN ends, before relaxing and in one cell of its face, in TiN, TiN at 2.1 Å", "Ta₂Ni ends, before relaxing and in one cell of its face, in Ta, Ni at 0.3 Å, Ta at 0.7 Å, Ta at 1.9 Å"], "other_endings": ["in the same DFT with Ta₂Ni ending in Ni, Ta at 0.3 Å, Ta at 1.6 Å, Ni at 1.9 Å, which ranks 0.39 J/m² behind: contact potential +1.05 eV and work of separation 3.18 J/m², with a bare work function of 3.89 eV for Ta₂Ni and Ni–N nearest across (its joined cell's furthest atom, of Ni, moved 2.80 Å; less sure, for a rearranged joined cell and a rearranged bare slab)", "in the same DFT with Ta₂Ni ending in Ta, Ta at 1.2 Å, Ni at 1.6 Å, Ta at 1.9 Å, which ranks 0.89 J/m² behind: contact potential +0.59 eV and work of separation 2.66 J/m², with a bare work function of 3.43 eV for Ta₂Ni and Ta–N nearest across (its joined cell's furthest atom, of Ta, moved 1.43 Å; less sure, for a rearranged joined cell)"], "bonding": "shortest distance across 1.96 Å (Ni–N, the film's atom first); contacts within 1.17 times their covalent radii and 0.7 Å of both atoms' shortest: Ni–N 2.8 per nm² at 1.96–2.00 Å, Ta–N 9.8 per nm² at 2.08–2.80 Å, Ni–Ti 5.6 per nm² at 2.45–3.14 Å, Ta–Ti 9.8 per nm² at 2.68–3.46 Å", "structure": {"cell_A": [[-5.986, 0.0, 0.0], [-2.993, -11.972, 0.0], [0.0, 0.0, 38.4]], "symbols": "Ti N Ti N Ti N Ti N Ti N Ti N Ti N Ti N Ti N Ti N Ti N Ti N Ti N Ti N Ti N Ti N Ti N Ti N Ti N Ti N Ti N Ti N Ti N Ti N Ti N Ti N Ti N Ti N Ti N Ti N Ti N Ti N Ti N Ti N Ti N Ti N Ti N Ti N Ti N Ti N Ti N Ti N Ti N Ti N Ti N Ti N Ti N Ti N Ta Ni Ta Ta Ni Ta Ta Ni Ta Ta Ni Ta Ta Ni Ta Ta Ni Ta Ta Ni Ta Ta Ni Ta Ta Ni Ta Ta Ni Ta Ta Ni Ta Ta Ni Ta Ta Ni Ta Ta Ni Ta Ta Ni Ta Ta Ni Ta Ta Ni Ta Ta Ni Ta Ta Ni Ta Ta Ni Ta Ta Ni Ta", "substrate_atoms": 96, "positions_from_the_learned_potential_A": [[-4.49, -7.48, 7.2], [-5.98, -8.98, 7.02], [-5.99, -8.98, 9.21], [-4.49, -7.48, 9.19], [-4.49, -7.48, 11.29], [-5.99, -8.98, 11.32], [-5.99, -8.99, 13.42], [-4.49, -7.49, 13.4], [-4.49, -7.49, 15.49], [-5.98, -8.98, 15.54], [-5.98, -8.89, 17.65], [-4.47, -7.48, 17.59], [-4.49, -4.49, 7.2], [-5.98, -5.99, 7.02], [-5.99, -5.99, 9.21], [-4.49, -4.49, 9.19], [-4.49, -4.49, 11.29], [-5.99, -5.99, 11.32], [-5.98, -5.99, 13.4], [-4.49, -4.49, 13.42], [-4.48, -4.49, 15.55], [-5.98, -5.99, 15.48], [-5.95, -5.95, 17.52], [-4.49, -4.47, 17.88], [-4.49, -1.5, 7.2], [-5.98, -2.99, 7.02], [-5.99, -3.0, 9.21], [-4.49, -1.5, 9.19], [-4.49, -1.5, 11.29], [-5.99, -2.99, 11.32], [-5.99, -2.98, 13.41], [-4.49, -1.49, 13.42], [-4.5, -1.49, 15.56], [-5.99, -2.99, 15.47], [-6.07, -3.02, 17.48], [-4.52, -1.58, 17.61], [-7.48, -7.48, 7.2], [-2.99, -8.98, 7.02], [-3.0, -8.98, 9.21], [-7.48, -7.48, 9.19], [-7.48, -7.48, 11.29], [-2.99, -8.98, 11.32], [-3.0, -8.99, 13.41], [-7.48, -7.49, 13.4], [-7.47, -7.48, 15.52], [-2.99, -8.98, 15.51], [-2.98, -8.96, 17.56], [-7.46, -7.41, 17.56], [-1.5, -4.49, 7.2], [-2.99, -5.99, 7.02], [-3.0, -5.99, 9.21], [-1.5, -4.49, 9.19], [-1.5, -4.49, 11.29], [-2.99, -5.99, 11.32], [-3.0, -5.98, 13.41], [-1.5, -4.49, 13.39], [-1.5, -4.48, 15.48], [-2.99, -5.99, 15.51], [-3.04, -5.94, 17.58], [-1.49, -4.5, 17.6], [-1.5, -1.5, 7.2], [-2.99, -2.99, 7.02], [-3.0, -3.0, 9.21], [-1.5, -1.5, 9.19], [-1.5, -1.5, 11.29], [-2.99, -2.99, 11.32], [-3.0, -2.98, 13.42], [-1.5, -1.49, 13.42], [-1.5, -1.47, 15.55], [-2.99, -2.99, 15.51], [-2.93, -3.06, 17.55], [-1.52, -1.52, 17.68], [-4.49, -10.48, 7.2], [-2.99, -0.0, 7.02], [-3.0, -0.0, 9.21], [-4.49, -10.48, 9.19], [-4.49, -10.48, 11.29], [-2.99, -0.0, 11.32], [-5.99, -11.97, 13.43], [-4.49, -10.48, 13.42], [-4.49, -10.49, 15.56], [-3.0, -0.0, 15.55], [-3.03, -0.02, 17.65], [-4.5, -10.48, 17.61], [-7.48, -10.48, 7.2], [-5.98, -0.0, 7.02], [-0.0, -0.0, 9.21], [-7.48, -10.48, 9.19], [-7.48, -10.48, 11.29], [-0.0, -0.0, 11.32], [-2.99, -11.97, 13.42], [-7.48, -10.48, 13.43], [-7.48, -10.48, 15.59], [-5.98, -0.0, 15.59], [-5.94, -0.04, 17.86], [-7.5, -10.41, 17.71], [-1.71, -2.96, 31.38], [-3.71, -1.37, 31.25], [-4.69, -3.79, 30.76], [-2.8, -5.36, 29.66], [-6.75, -11.79, 29.3], [-2.81, -2.22, 28.99], [-4.7, -3.81, 27.75], [-3.76, -6.27, 27.42], [-4.71, -0.72, 27.06], [-2.81, -2.3, 25.86], [-3.76, -4.74, 25.52], [-5.8, -3.19, 25.17], [-4.71, -0.8, 23.95], [-3.77, -3.22, 23.62], [-4.74, -5.64, 23.26], [-5.85, -3.25, 22.0], [-3.71, -1.7, 21.76], [-2.8, -4.09, 21.42], [-4.78, -5.42, 20.12], [-3.69, -0.14, 20.0], [-4.62, -2.44, 19.62], [-4.7, -6.95, 31.38], [-6.71, -5.36, 31.25], [-7.68, -7.79, 30.76], [-5.79, -9.35, 29.66], [-6.75, -3.81, 29.3], [-5.8, -6.21, 28.99], [-7.69, -7.8, 27.75], [-6.76, -10.26, 27.42], [-1.72, -4.72, 27.06], [-5.8, -6.29, 25.86], [-6.76, -8.73, 25.52], [-2.81, -7.18, 25.17], [-1.72, -4.78, 23.95], [-6.76, -7.2, 23.58], [-7.68, -9.64, 23.29], [-2.87, -7.23, 22.06], [-6.77, -5.67, 21.64], [-5.78, -8.17, 21.39], [-7.65, -9.87, 19.97], [-1.13, -4.38, 19.49], [-7.52, -7.0, 19.62], [-7.69, -10.94, 31.38], [-3.71, -9.35, 31.25], [-4.69, -11.78, 30.76], [-5.79, -1.37, 29.66], [-3.75, -7.8, 29.3], [-2.81, -10.2, 28.99], [-4.7, -11.8, 27.75], [-0.77, -2.28, 27.42], [-4.71, -8.71, 27.06], [-2.81, -10.28, 25.86], [-0.77, -0.75, 25.52], [-5.8, -11.17, 25.17], [-4.71, -8.76, 23.96], [-3.73, -11.2, 23.62], [-1.7, -1.68, 23.27], [-5.78, -11.22, 22.15], [-3.68, -9.63, 21.72], [-5.82, -0.17, 21.36], [-1.63, -1.67, 19.89], [-4.04, -7.79, 19.5], [-4.61, -10.5, 19.68]], "relaxed_positions_A": [[-4.49, -7.48, 7.2], [-5.98, -8.98, 7.02], [-5.99, -8.98, 9.21], [-4.49, -7.48, 9.19], [-4.49, -7.48, 11.29], [-5.99, -8.98, 11.32], [-5.99, -9.0, 13.41], [-4.49, -7.49, 13.39], [-4.48, -7.49, 15.48], [-5.98, -8.99, 15.53], [-5.97, -8.89, 17.63], [-4.46, -7.47, 17.58], [-4.49, -4.49, 7.2], [-5.98, -5.99, 7.02], [-5.99, -5.99, 9.21], [-4.49, -4.49, 9.19], [-4.49, -4.49, 11.29], [-5.99, -5.99, 11.32], [-5.99, -5.99, 13.41], [-4.49, -4.49, 13.39], [-4.48, -4.47, 15.5], [-5.98, -5.98, 15.48], [-5.93, -5.95, 17.5], [-4.49, -4.5, 17.83], [-4.49, -1.5, 7.2], [-5.98, -2.99, 7.02], [-5.99, -3.0, 9.21], [-4.49, -1.5, 9.19], [-4.49, -1.5, 11.29], [-5.99, -2.99, 11.32], [-5.99, -2.98, 13.43], [-4.49, -1.49, 13.42], [-4.5, -1.49, 15.57], [-5.99, -2.99, 15.49], [-6.06, -3.03, 17.49], [-4.51, -1.58, 17.64], [-7.48, -7.48, 7.2], [-2.99, -8.98, 7.02], [-3.0, -8.98, 9.21], [-7.48, -7.48, 9.19], [-7.48, -7.48, 11.29], [-2.99, -8.98, 11.32], [-2.99, -9.0, 13.42], [-7.48, -7.49, 13.39], [-7.46, -7.48, 15.52], [-2.99, -8.99, 15.51], [-2.99, -8.96, 17.54], [-7.46, -7.41, 17.57], [-1.5, -4.49, 7.2], [-2.99, -5.99, 7.02], [-3.0, -5.99, 9.21], [-1.5, -4.49, 9.19], [-1.5, -4.49, 11.29], [-2.99, -5.99, 11.32], [-2.99, -5.98, 13.41], [-1.5, -4.49, 13.39], [-1.51, -4.5, 15.47], [-2.99, -5.99, 15.5], [-3.03, -5.96, 17.54], [-1.49, -4.51, 17.63], [-1.5, -1.5, 7.2], [-2.99, -2.99, 7.02], [-3.0, -3.0, 9.21], [-1.5, -1.5, 9.19], [-1.5, -1.5, 11.29], [-2.99, -2.99, 11.32], [-3.0, -2.99, 13.43], [-1.5, -1.49, 13.42], [-1.5, -1.47, 15.56], [-2.99, -2.98, 15.52], [-2.94, -3.09, 17.57], [-1.52, -1.53, 17.71], [-4.49, -10.48, 7.2], [-2.99, -0.0, 7.02], [-3.0, -0.0, 9.21], [-4.49, -10.48, 9.19], [-4.49, -10.48, 11.29], [-2.99, -0.0, 11.32], [-5.99, -11.97, 13.43], [-4.49, -10.48, 13.42], [-4.49, -10.5, 15.58], [-3.0, -0.01, 15.57], [-3.04, -0.02, 17.67], [-4.51, -10.48, 17.64], [-7.48, -10.48, 7.2], [-5.98, -0.0, 7.02], [-0.0, -0.0, 9.21], [-7.48, -10.48, 9.19], [-7.48, -10.48, 11.29], [-0.0, -0.0, 11.32], [-2.99, -11.97, 13.4], [-7.48, -10.48, 13.43], [-7.49, -10.49, 15.59], [-5.99, -0.0, 15.6], [-5.94, -0.04, 17.9], [-7.5, -10.4, 17.73], [-1.73, -2.88, 31.43], [-3.74, -1.29, 31.31], [-4.72, -3.72, 30.82], [-2.83, -5.28, 29.71], [-6.78, -11.72, 29.35], [-2.84, -2.14, 29.05], [-4.73, -3.73, 27.81], [-3.79, -6.19, 27.47], [-4.74, -0.65, 27.11], [-2.84, -2.22, 25.92], [-3.79, -4.66, 25.57], [-5.83, -3.11, 25.22], [-4.73, -0.74, 24.0], [-3.79, -3.18, 23.66], [-4.74, -5.6, 23.28], [-5.86, -3.23, 22.02], [-3.72, -1.64, 21.82], [-2.79, -4.04, 21.44], [-4.77, -5.4, 20.22], [-3.64, -0.1, 20.04], [-4.6, -2.37, 19.65], [-4.73, -6.87, 31.43], [-6.74, -5.28, 31.31], [-7.71, -7.71, 30.82], [-5.82, -9.27, 29.71], [-6.78, -3.73, 29.35], [-5.83, -6.14, 29.05], [-7.72, -7.73, 27.81], [-6.78, -10.18, 27.47], [-1.75, -4.64, 27.11], [-5.83, -6.21, 25.92], [-6.79, -8.65, 25.57], [-2.84, -7.1, 25.22], [-1.74, -4.72, 24.01], [-6.79, -7.15, 23.62], [-7.7, -9.58, 23.35], [-2.9, -7.21, 22.01], [-6.81, -5.65, 21.72], [-5.79, -8.12, 21.41], [-7.63, -9.86, 19.95], [-1.04, -4.31, 19.57], [-7.49, -6.97, 19.62], [-7.72, -10.86, 31.43], [-3.74, -9.27, 31.31], [-4.72, -11.7, 30.82], [-5.82, -1.29, 29.71], [-3.78, -7.73, 29.35], [-2.84, -10.13, 29.05], [-4.73, -11.72, 27.81], [-0.8, -2.2, 27.47], [-4.74, -8.63, 27.11], [-2.84, -10.2, 25.92], [-0.8, -0.67, 25.57], [-5.83, -11.09, 25.22], [-4.73, -8.7, 24.0], [-3.74, -11.16, 23.66], [-1.7, -1.66, 23.31], [-5.8, -11.18, 22.2], [-3.68, -9.63, 21.8], [-5.84, -0.13, 21.36], [-1.62, -1.66, 19.88], [-4.06, -7.73, 19.48], [-4.58, -10.43, 19.72]], "largest_force_eV_per_A": 0.057}, "run_times": ["structure search with the learned potential PET-MAD and D3 (159 atoms): 450 s on 16 vCPUs (AMD EPYC).", "r²SCAN+rVV10 relaxation of a slab in our DFT code, 7 runs (63 to 159 atoms): 79 to 998 s each on 16 vCPUs (AMD EPYC).", "r²SCAN+rVV10 single point of a slab in our DFT code, 3 runs (159 atoms): 293 to 366 s each on 60 vCPUs (AMD EPYC, Intel Xeon).", "r²SCAN+rVV10 single point of a slab in our DFT code, 4 runs (63 to 96 atoms): 118 to 158 s each on 16 vCPUs (AMD EPYC)."]}